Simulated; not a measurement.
{"formula": "Sn(SO4)2", "space_group": "P2_1/c", "property": "elastic stiffness", "method": {"name": "r²SCAN, from the stresses under strains of about 1% with the atoms relaxed, at 0 K", "program": "dft", "known_error": "In our tests of r²SCAN on semiconductors and insulators without moments, the bulk modulus was typically 6% from the measured one (167 crystals), and the shear modulus 4%, mostly too high (57)."}, "notes": ["The constants are the independent ones, in Voigt's notation, with x along a and y in the plane of a and b.", "The first three moduli are a polycrystal's, as Hill's means of Reuss's and Voigt's bounds, and they give the sound speeds and the Debye temperature. The hydrostatic bulk modulus is a single crystal's, in the limit of zero pressure. The minimum conductivity is Cahill's estimate of what vibrations alone would carry in the same solid fully disordered, at high temperature, and isn't the crystal's.", "An elastically stable crystal can still have unstable vibrations.", "The values leave out spin–orbit coupling.", "The remaining notes are on the crystal's structure and ground state.", "The gap in r²SCAN is typically 20 to 30% too narrow, by our tests."], "caution": "Some of these results are doubtful; see the notes after them.", "values": {"bulk_modulus_GPa": 52.7, "shear_modulus_GPa": 29.5, "young_modulus_GPa": 74.5, "poisson_ratio": 0.26, "elastically_stable": true, "elastic_constants_GPa": {"C11": 110, "C12": 26.4, "C13": 32.3, "C22": 123, "C23": -4.8, "C33": 136, "C44": 8.6, "C55": 34.4, "C66": 37.1, "C15": -6.0, "C25": 3.4, "C35": -5.7, "C46": 5.2}, "density_g_per_cm3": 3.55, "hydrostatic_bulk_modulus_GPa": 52.4, "bulk_modulus_bounds_GPa": [52.4, 52.9], "shear_modulus_bounds_GPa": [22.0, 37.0], "universal_anisotropy_index": 3.4, "bulk_over_shear_modulus": 1.79, "young_moduli_along_x_y_z_GPa": [95.2, 115, 124], "linear_compressibilities_along_x_y_z_per_TPa": [5.59, 7.12, 6.36], "longitudinal_sound_speed_km_per_s": 5.09, "transverse_sound_speed_km_per_s": 2.88, "mean_sound_speed_km_per_s": 3.21, "debye_temperature_K": 404, "minimum_lattice_thermal_conductivity_W_per_m_K": 1.1}, "structure": {"cell": {"a": 5.067, "b": 10.72, "c": 10.722, "beta": 92.04}, "sites": [["Sn", "2a", 0, 0, 0], ["Sn", "2d", 0.5, 0, 0.5], ["S", "4e", 0.0117, 0.1883, 0.4685], ["S", "4e", 0.4847, 0.0398, 0.8031], ["O", "4e", 0.0023, 0.6772, 0.163], ["O", "4e", 0.0626, 0.6867, 0.4813], ["O", "4e", 0.1665, 0.6007, 0.9633], ["O", "4e", 0.204, 0.0237, 0.8422], ["O", "4e", 0.2839, 0.161, 0.5245], ["O", "4e", 0.3442, 0.0305, 0.103], ["O", "4e", 0.4442, 0.6668, 0.7107], ["O", "4e", 0.4972, 0.5365, 0.1864]], "relaxed_in": "r²SCAN", "starting_structure": "a calculated one from the Open Quantum Materials Database"}, "ground_state": {"method": "r²SCAN", "program": "dft", "energy_above_hull_meV_per_atom": 0, "magnetic_order": "none"}, "notes_on_the_results": {"notes": ["The crystal is so anisotropic that its polycrystal's shear modulus, and what follows from that, is only a rough guide."]}, "run_times": {"this_property": ["r²SCAN relaxation in a fixed cell for the elastic constants, 9 runs (44 atoms, 32 k-points): from 18 s (1 step) to 45 s (6 steps) on 16 vCPUs, summing to 5.5 min."]}}